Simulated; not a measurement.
{"formula": "AgIn0.5Ga0.5Se2", "space_group": "I-42d", "property": "random alloy", "of": {"alloy": "AgIn1-xGaxSe2", "x": 0.5}, "method": {"name": "r²SCAN+rVV10 on a special quasirandom cell of 96 atoms, at 0 K and without the entropy of mixing; the gap is HSE06's without spin–orbit coupling, self-consistent on one k-point, plus what a dense mesh adds in the end members, and with degenerate band edges averaged", "program": "The DFT code, and icet 4.0 for the arrangement", "known_error": "In our tests on 14 alloys of tetrahedral semiconductors, the gap (with spin–orbit coupling, where that was calculated) was on average 0.2 eV narrower than the measured one (mostly at low temperature); outside the nitrides the bowing was on average 0.1 eV off, and usually too small; and six alloys' interaction parameters lay on average 0.03 eV from those fitted to phase diagrams, usually above."}, "notes": ["The gap with spin–orbit coupling is HSE06's, less the 0.04 eV that the coupling takes from the end members' gaps in r²SCAN+rVV10, in proportion.", "The distances are means over each shared site's 4 nearest atoms.", "The formation energy is relative to fcc Ag, α-Ga, fcc In and trigonal Se."], "structure": {"cell": {"a": 6.051, "c": 11.352}, "sites": [["Ag", "4a", 0, 0, 0], [{"In": 0.5, "Ga": 0.5}, "4b", 0, 0, 0.5], ["Se", "8d", 0.268, 0.25, 0.125]], "relaxed_in": "r²SCAN+rVV10", "starting_structure": "one between the relaxed AgInSe2 and AgGaSe2, both begun in the structure of AgInSe2, which is a measured one from the Crystallography Open Database"}, "values": {"band_gap_eV": 1.15, "band_gap_with_spin_orbit_eV": 1.11, "gap_type": "direct", "valence_top_at": "Γ", "conduction_bottom_at": "Γ", "bowing_at_this_x_eV": 0.14, "end_members_gaps_in_this_structure_eV": {"AgInSe2": 0.93, "AgGaSe2": 1.44}, "mixing_energy_meV_per_atom": 2.9, "interaction_parameter_eV_per_shared_site": 0.046, "formation_energy_eV_per_atom": -0.504, "density_g_per_cm3": 5.72, "volume_Å3_per_atom": 25.98, "volume_above_vegards_law_percent": -0.1, "mean_nearest_neighbour_distances_Å": {"In–Se": 2.59, "Ga–Se": 2.42}}, "measured": ["Measured on undoped AgGa0.5In0.5Se2 (alloy, I-42d): band gap 1.4 eV (optical transmission edge)."], "ground_state": {"method": "r²SCAN+rVV10", "program": "dft", "energy_above_hull_meV_per_atom": 3}, "notes_on_the_results": {"notes": ["The structure is the supercell's average, in AgInSe2's symmetry, and the atoms lie up to 0.22 Å from its sites. A learned potential took the relaxation's first steps, and DFT finished it.", "Another structure of this formula, one from the Materials Project in space group I-4, lies 2 meV per atom below the crystal, which counts as a tie, and has nearly the same volume."]}, "run_times": {"this_property": ["r²SCAN+rVV10 single point, 5 runs (8 atoms): from 6 s (75 k-points, spin-polarised, light settings) to 20 s (200 k-points) on 4 vCPUs, summing to 59 s.", "r²SCAN+rVV10 relaxation (8 atoms, 75 k-points, 5 steps): 15 s on 4 vCPUs (Intel Xeon 6975P-C).", "r²SCAN+rVV10 single point with band energies, 3 runs (8 atoms, 5×5×5 k-mesh): from 12 s to 35 s (both of those: bands at 3 k-points) on 4 vCPUs, summing to 62 s.", "The learned potential PET-MAD, first guess at the structure, which DFT may not use (8 atoms): 15 s on 4 vCPUs (AMD EPYC).", "r²SCAN+rVV10 single point, 7 runs (8 atoms): from 11 s (75 k-points, spin-polarised) to 14 s (96 k-points) on 4 vCPUs (AMD EPYC), summing to 89 s.", "r²SCAN+rVV10 relaxation, 2 runs (8 atoms): 11 s (75 k-points, 4 steps) and 18 s (5×5×5 k-mesh, 5 steps) on 4 vCPUs (AMD EPYC).", "r²SCAN+rVV10 relaxation (96 atoms, 2×2×2 k-mesh, 4 steps): 3.4 min on 16 vCPUs (AMD EPYC).", "r²SCAN+rVV10 single point with band energies, 4 runs (8 atoms): from 8 s (12 k-points, bands at 3 k-points) to 18 s (147 k-points, bands at 70 k-points) on 4 vCPUs (AMD EPYC), summing to 46 s.", "r²SCAN+rVV10 single point with band energies (96 atoms, 1 k-point, bands at 1 k-point): 34 s on 16 vCPUs (AMD EPYC).", "The learned potential PET-MAD, relaxations of the shaken end members, with the choice of their supercell (96 atoms): 3.3 min on 4 vCPUs (AMD EPYC).", "HSE06 single point with band energies, 4 runs (8 atoms, bands at 3 k-points): from 22 s (12 k-points) to 28 s (75 k-points) on 16 vCPUs (AMD EPYC), summing to 1.7 min.", "icet and the learned potential PET-MAD, search for a special quasirandom structure, and its relaxation to start DFT from (96 atoms): 72 s on 4 vCPUs (AMD EPYC).", "r²SCAN+rVV10+SOC single point with band energies, 2 runs (8 atoms, 12 k-points, bands at 3 k-points): 23 to 26 s each on 4 vCPUs (AMD EPYC).", "HSE06 single point with unfolded bands (96 atoms, 1 k-point, bands at 1 k-point): 39 min on 32 vCPUs (AMD EPYC).", "Together these used 23 vCPU-hours.", "Its runs, timed or not, include those on its pure end members."]}}